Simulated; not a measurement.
{"material": "amorphous SiO₂/largely crystalline HfO₂ with an oxide layer of Li, at 3.6×10¹⁴ cations/cm²", "family": "thinner and thicker dipole layers between amorphous silica and largely crystalline hafnia", "design": {"dopant": "Li", "codopant": null, "share": 50, "cations": 4}, "added_cations_1e14_per_cm2": {"Li": 3.63}, "method": "Learned potentials made this structure. NEP89 quenched the two films, and PET-MAD relaxed them, and then, with every mass set to 25 u, melted the middle of the stack at 5000 K, held it at 3200 K for 4.5 ps, cooled it to 1400 K in 9 ps and then to 100 K, and relaxed it. r²SCAN at 500 eV (PAW, Γ point, dipole correction) then relaxed it for up to 12 steps, towards 0.12 eV/Å. Atoms tagged 0 stayed where the potentials put them, and those tagged 2 moved as one body. The undoped stacks' and crystalline oxides' values were calculated beforehand in the DFT code, with the same PAW files. A threshold shift is the vacuum step of a blank, which is the same stack with a layer of HfO₂, less this stack's. The blank's layer has as many cations as this one. What HSE06 adds to the blank is taken from a blank with eight. No cell was tested for whether bonds still join the silica to the hafnia.", "check_against_measurements": "At this dose the method failed its check. With La, Al and Y, mean shifts from the blank were 0.165 V off, where predicting no shift gives 0.166, though the three came out in the measured order. From the stack with no layer, which wasn't the check's zero, they were 0.05 V off. The measured values were interpolated or scaled from other doses, and the other elements and quantities are unchecked at this one. No measured shift was compared for Li.", "limits": "There is no silicon channel, gate metal or fixed charge, and the layer was put at the interface by hand. The potentials have no explicit long-range electrostatics. PET-MAD's energies favour large dipoles more than r²SCAN's do, so it probably exaggerates differences between layers. The slab's free faces can set its gap. The melt's height is fixed by an assumed volume for each oxide, which the added thickness mostly repeats.", "note": "This is one small glass. Its step scatters from glass to glass by 0.6 to 1.2 V, depending on the layer, so only the mean of many is a prediction. A state's shares are as the DFT code divides it among the atoms, and another division would give other shares.", "zero_of_the_shifts": "The blank only adds HfO₂ to HfO₂, which should shift nothing, yet its vacuum step lies 0.21 ± 0.05 V from that of the stack with no layer, for an unknown cause. So the zero of these shifts is unsure by about that much, and those from the blank were mostly more negative than the measured ones.", "threshold_shift_of_all_cells_V": {"mean": -0.721, "standard_error": 0.085, "cells": 127, "mean_from_the_stack_with_no_layer": -0.509}, "r2SCAN": {"vacuum_step_hafnia_less_silica_eV": -0.578, "slab_gap_eV": 4.353, "highest_filled_state_shares": {"O": 0.94, "Si": 0.0, "Hf": 0.05, "Li": 0.01}, "lowest_empty_state_shares": {"O": 0.59, "Si": 0.14, "Hf": 0.24, "Li": 0.03}, "threshold_shift_V": -0.099, "largest_force_left_eV_per_angstrom": 0.114, "dopants": {"Li": {"effective_coordination_number": 3.1, "oxygen_bond_angstrom": 1.907, "share_of_its_oxygens_on_Si": 0.58, "share_of_its_oxygens_on_Hf": 0.75}}, "Si_O_Si_bridges": 44, "oxygens_on_one_Si": 9, "O_O_bonds": 0}, "structure_from_the_learned_potentials": {"cell_angstrom": [10.5, 10.5, 27.0], "elements": "O Si O Si O O O O O O Si O Si O O O O Si O Si O O O Si O O Si O O O O Si Si Si O O Si O Si O O O O O O O Si Si Si O Si O Si Si O Si O O O O Si O Si Si O O O O O O Si O O Hf O O O O O O O Hf O O Hf O O Hf Hf Hf Hf O O O O O Hf O O O O O Hf O Hf Hf Hf O Hf O Hf Hf O O O Hf O Hf Hf O O O O Hf O O O O O O Hf O O Hf O O Hf O O Hf Hf O O O Li O Li O Li Li", "tags": "100011000101101101011011100110011111000111001110001001111000010000000100112112122211122211122211212112212121122112112112212212222112221121122211111111", "positions_angstrom": [[1.366, 3.007, 10.573], [8.499, 0.38, 6.479], [6.005, 5.307, 8.072], [9.253, 5.872, 7.014], [8.212, 3.108, 11.911], [7.208, 3.677, 9.637], [2.183, 1.842, 8.26], [8.112, 10.235, 7.922], [0.698, 2.908, 6.34], [6.139, 8.971, 9.27], [9.8, 2.844, 7.187], [0.03, 7.149, 13.271], [1.012, 1.865, 9.426], [5.594, 0.103, 7.453], [3.61, 3.117, 12.131], [9.692, 1.247, 12.645], [1.512, 9.627, 7.929], [6.352, 8.398, 10.746], [10.091, 1.973, 8.523], [9.047, 6.843, 9.966], [4.694, 3.962, 10.12], [7.318, 10.379, 5.467], [6.788, 0.979, 9.757], [4.492, 4.493, 11.705], [7.122, 1.068, 13.302], [7.854, 5.862, 6.182], [1.434, 7.113, 6.165], [0.35, 9.474, 12.33], [2.902, 8.121, 9.829], [1.994, 0.681, 5.9], [9.397, 4.352, 7.553], [0.665, 7.931, 12.022], [0.457, 0.512, 11.976], [2.008, 2.842, 12.107], [2.84, 5.649, 15.673], [5.022, 7.58, 11.209], [5.011, 2.874, 6.264], [5.503, 6.865, 5.964], [4.252, 7.87, 5.972], [7.734, 7.544, 10.615], [2.268, 7.738, 12.151], [0.581, 0.591, 10.337], [9.069, 6.907, 8.278], [4.816, 9.271, 5.256], [10.423, 7.465, 10.621], [3.429, 5.679, 11.297], [7.677, 4.343, 11.038], [2.5, 8.381, 8.32], [2.096, 2.129, 6.656], [8.59, 2.023, 6.457], [3.435, 7.283, 11.118], [5.71, 4.23, 5.683], [5.738, 3.947, 8.948], [9.303, 7.297, 14.298], [8.88, 5.338, 10.615], [8.379, 2.049, 13.176], [1.482, 3.751, 13.374], [1.685, 7.072, 7.784], [0.053, 6.23, 6.046], [9.991, 10.393, 6.173], [1.025, 9.971, 6.398], [4.631, 4.817, 13.447], [6.66, 10.376, 8.635], [6.28, 5.552, 6.47], [3.852, 8.416, 7.439], [5.303, 1.534, 5.382], [3.381, 3.003, 6.23], [5.571, 2.79, 7.809], [1.128, 8.597, 5.57], [1.781, 1.28, 12.506], [5.718, 0.02, 5.83], [2.946, 6.941, 5.479], [6.531, 5.317, 15.844], [6.454, 9.628, 13.907], [6.417, 9.184, 19.924], [2.626, 0.276, 16.098], [0.986, 2.572, 17.394], [6.415, 3.938, 19.925], [8.368, 2.326, 17.615], [8.168, 3.611, 21.736], [8.167, 8.863, 21.737], [4.665, 5.052, 20.219], [8.081, 7.537, 17.542], [1.196, 0.072, 18.205], [10.096, 1.242, 17.659], [9.916, 9.186, 19.921], [1.174, 1.169, 21.684], [8.166, 10.3, 20.211], [7.885, 3.717, 16.285], [2.696, 1.6, 17.494], [6.396, 5.841, 13.909], [9.919, 1.211, 19.73], [4.668, 1.169, 21.683], [2.913, 3.939, 19.926], [4.68, 0.244, 17.881], [4.618, 9.819, 14.473], [4.667, 10.299, 20.212], [2.505, 8.23, 16.804], [1.164, 3.609, 21.744], [8.399, 8.683, 14.343], [9.928, 7.443, 15.826], [6.416, 6.462, 19.734], [2.916, 7.715, 21.316], [4.995, 7.728, 17.106], [2.916, 2.462, 21.311], [3.113, 4.08, 14.664], [9.916, 2.465, 21.312], [6.227, 2.534, 16.329], [8.552, 9.153, 16.43], [1.162, 8.862, 21.738], [1.166, 5.05, 20.218], [9.78, 6.111, 17.444], [6.8, 10.11, 15.999], [2.919, 1.216, 19.724], [8.233, 10.354, 18.114], [2.989, 6.449, 17.482], [4.662, 3.609, 21.74], [6.328, 6.39, 17.628], [4.073, 9.432, 16.311], [9.919, 3.934, 19.925], [8.159, 1.172, 21.681], [1.169, 5.676, 18.042], [1.172, 6.422, 21.688], [1.165, 10.302, 20.21], [8.396, 6.016, 13.902], [2.921, 6.465, 19.731], [2.915, 9.19, 19.929], [9.916, 6.461, 19.734], [8.168, 6.421, 21.689], [8.051, 5.049, 18.061], [6.591, 1.072, 17.512], [6.414, 1.212, 19.725], [4.667, 8.859, 21.737], [6.417, 7.713, 21.316], [8.615, 2.956, 14.486], [9.684, 4.723, 16.097], [9.916, 7.718, 21.313], [4.652, 5.307, 18.121], [6.524, 9.508, 11.881], [6.414, 2.464, 21.309], [8.168, 5.051, 20.216], [4.666, 6.419, 21.693], [10.02, 10.421, 16.147], [3.417, 2.875, 16.101], [8.245, 1.988, 9.552], [6.33, 4.949, 11.813], [6.45, 0.813, 11.492], [5.972, 7.634, 13.97], [1.23, 9.586, 16.542], [10.177, 4.217, 14.331]]}, "structure_after_r2SCAN": {"cell_angstrom": [10.5, 10.5, 27.0], "elements": "O Si O Si O O O O O O Si O Si O O O O Si O Si O O O Si O O Si O O O O Si Si Si O O Si O Si O O O O O O O Si Si Si O Si O Si Si O Si O O O O Si O Si Si O O O O O O Si O O Hf O O O O O O O Hf O O Hf O O Hf Hf Hf Hf O O O O O Hf O O O O O Hf O Hf Hf Hf O Hf O Hf Hf O O O Hf O Hf Hf O O O O Hf O O O O O O Hf O O Hf O O Hf O O Hf Hf O O O Li O Li O Li Li", "tags": "100011000101101101011011100110011111000111001110001001111000010000000100112112122211122211122211212112212121122112112112212212222112221121122211111111", "positions_angstrom": [[1.338, 2.985, 10.557], [8.499, 0.38, 6.479], [6.005, 5.307, 8.072], [9.253, 5.872, 7.014], [8.295, 3.072, 11.772], [7.231, 3.688, 9.578], [2.183, 1.842, 8.26], [8.112, 10.235, 7.922], [0.698, 2.908, 6.34], [6.187, 8.925, 9.199], [9.8, 2.844, 7.187], [0.092, 7.067, 13.16], [1.009, 1.843, 9.41], [5.594, 0.103, 7.453], [3.576, 3.115, 12.136], [9.679, 1.156, 12.543], [1.512, 9.627, 7.929], [6.394, 8.374, 10.683], [10.091, 1.973, 8.523], [9.102, 6.85, 9.952], [4.713, 3.876, 10.13], [7.318, 10.379, 5.467], [6.757, 0.982, 9.749], [4.494, 4.465, 11.675], [7.098, 1.099, 13.173], [7.854, 5.862, 6.182], [1.434, 7.113, 6.165], [0.421, 9.419, 12.28], [2.933, 8.134, 9.82], [1.994, 0.681, 5.9], [9.397, 4.352, 7.553], [0.751, 7.888, 11.959], [0.483, 0.456, 11.925], [1.976, 2.812, 12.083], [2.879, 5.641, 15.512], [5.086, 7.51, 11.128], [5.011, 2.874, 6.264], [5.503, 6.865, 5.964], [4.252, 7.87, 5.972], [7.808, 7.564, 10.621], [2.352, 7.706, 12.137], [0.625, 0.541, 10.289], [9.069, 6.907, 8.278], [4.816, 9.271, 5.256], [10.51, 7.447, 10.547], [3.453, 5.649, 11.207], [7.726, 4.342, 10.973], [2.5, 8.381, 8.32], [2.096, 2.129, 6.656], [8.59, 2.023, 6.457], [3.49, 7.257, 11.073], [5.71, 4.23, 5.683], [5.738, 3.947, 8.948], [9.342, 7.274, 14.148], [8.932, 5.339, 10.571], [8.397, 2.021, 13.054], [1.427, 3.724, 13.322], [1.685, 7.072, 7.784], [0.053, 6.23, 6.046], [9.991, 10.393, 6.173], [1.025, 9.971, 6.398], [4.668, 4.811, 13.364], [6.66, 10.376, 8.635], [6.28, 5.552, 6.47], [3.852, 8.416, 7.439], [5.303, 1.534, 5.382], [3.381, 3.003, 6.23], [5.571, 2.79, 7.809], [1.128, 8.597, 5.57], [1.786, 1.246, 12.474], [5.718, 0.02, 5.83], [2.946, 6.941, 5.479], [6.575, 5.311, 15.705], [6.486, 9.632, 13.787], [6.466, 9.183, 19.738], [2.681, 0.3, 15.898], [1.026, 2.551, 17.16], [6.464, 3.936, 19.739], [8.413, 2.318, 17.458], [8.217, 3.61, 21.55], [8.216, 8.862, 21.551], [4.714, 5.051, 20.032], [8.129, 7.538, 17.375], [1.238, 0.062, 18.008], [10.145, 1.232, 17.469], [9.965, 9.184, 19.734], [1.223, 1.168, 21.497], [8.215, 10.299, 20.024], [7.928, 3.714, 16.149], [2.738, 1.584, 17.329], [6.433, 5.85, 13.796], [9.968, 1.21, 19.543], [4.717, 1.168, 21.497], [2.962, 3.937, 19.74], [4.72, 0.236, 17.699], [4.644, 9.806, 14.285], [4.716, 10.298, 20.025], [2.535, 8.232, 16.608], [1.213, 3.608, 21.558], [8.452, 8.664, 14.155], [9.964, 7.438, 15.67], [6.465, 6.46, 19.548], [2.965, 7.714, 21.129], [5.041, 7.755, 16.95], [2.964, 2.461, 21.124], [3.125, 4.05, 14.55], [9.966, 2.464, 21.125], [6.29, 2.515, 16.14], [8.603, 9.149, 16.255], [1.211, 8.861, 21.552], [1.215, 5.049, 20.032], [9.828, 6.105, 17.278], [6.857, 10.111, 15.822], [2.968, 1.214, 19.537], [8.287, 10.34, 17.926], [3.036, 6.462, 17.314], [4.711, 3.608, 21.553], [6.368, 6.413, 17.46], [4.093, 9.431, 16.129], [9.968, 3.933, 19.738], [8.208, 1.171, 21.495], [1.222, 5.674, 17.86], [1.221, 6.421, 21.501], [1.214, 10.3, 20.024], [8.428, 5.998, 13.751], [2.97, 6.464, 19.545], [2.964, 9.189, 19.742], [9.965, 6.46, 19.548], [8.217, 6.42, 21.503], [8.094, 5.044, 17.887], [6.636, 1.063, 17.331], [6.463, 1.211, 19.539], [4.716, 8.858, 21.551], [6.466, 7.712, 21.129], [8.661, 2.933, 14.351], [9.728, 4.725, 15.932], [9.966, 7.716, 21.127], [4.7, 5.318, 17.937], [6.496, 9.532, 11.764], [6.463, 2.463, 21.122], [8.217, 5.05, 20.03], [4.715, 6.418, 21.507], [10.054, 10.422, 15.945], [3.512, 2.893, 15.992], [8.251, 1.968, 9.65], [6.384, 4.929, 11.746], [6.254, 0.849, 11.45], [6.02, 7.636, 13.864], [1.276, 9.601, 16.296], [10.195, 4.182, 14.197]]}, "run_times": ["melt and quench of 2 cells with the learned potential PET-MAD, 64 runs (150 atoms): 2,123 to 4,184 s each on 4 vCPUs (AMD EPYC, Intel Xeon).", "r²SCAN relaxation, 127 runs (150 atoms): 63 to 584 s each on 16 vCPUs (AMD EPYC, Intel Xeon).", "HSE06 single point, 4 runs (150 atoms): 293 to 664 s each on 16 vCPUs (AMD EPYC)."]}